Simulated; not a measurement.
{"formula": "FeAl(BO3)2", "space_group": "R-3", "property": "orbital make-up of the electronic states", "method": {"name": "r²SCAN+U (U = 2.5 eV on Fe), with Löwdin's projections of the states", "program": "our DFT code", "known_error": "In our tests on eleven compounds of Cr to Ni, VASP's U, which acts on other orbitals than our DFT code's, gave the d states 1 to 9 points more of the valence edge, in one made the lowest empty state another band's, and moved the d states' centre up by up to 0.4 eV and the anion's p down by up to 0.6 in the five where those were compared, while another choice of orbitals often changes a share by 10 to 60% of itself."}, "notes": ["Our DFT code projects the states on free atoms' orbitals, made orthogonal by Löwdin's method, and our own script averages over energy, so counts and shares are approximate.", "A shell's centre is the mean energy of the middle 80% of its filled states, over all its element's atoms, and its marks are the means around their 10% and 90% points. Its count includes its share of the bonds, so a formally empty shell has one too.", "What a shell has below the lowest energy that is counted, as in the 2s bands of N, O and F, is left out, so its count can be short.", "Energies are from the valence-band top, and states are counted down to −12 eV. A shell may have gaps between its marks, so its centre is a mean and needn't be a level. Weight in a distant band can pull a mark far out, and the centre too.", "The U lowers the filled states of the shell that it acts on and raises the empty ones, so these figures depend on its size.", "The shares of the highest filled and the lowest empty state are means over any states that are degenerate with them. Those within 0.3 eV can differ, since a flatter band nearby can outweigh that state.", "The rest of the states lies in shells that aren't named, such as most elements' outer s, or in no orbital, as between the atoms. Most metals' empty p shells aren't projected on, so their neighbours' counts and shares take in part of that weight.", "The remaining notes are on the crystal's structure and ground state.", "In our tests on oxides, the gap in r²SCAN with a U missed measured ones by 0.5 eV on average, and was about as often too wide as too narrow.", "r²SCAN+U can choose the wrong magnetic order, or give one to a crystal that really has none."], "values": {"filled_shells": {"Fe 3d": {"electrons_per_atom": 5.6, "centre_eV": -5.84, "lower_mark_eV": -7.3, "upper_mark_eV": -2.0}, "Al 3p": {"electrons_per_atom": 0.7, "centre_eV": -4.72, "lower_mark_eV": -6.8, "upper_mark_eV": -2.0}, "B 2p": {"electrons_per_atom": 1.0, "centre_eV": -4.83, "lower_mark_eV": -6.7, "upper_mark_eV": -2.1}, "O 2p": {"electrons_per_atom": 5.0, "centre_eV": -3.12, "lower_mark_eV": -6.5, "upper_mark_eV": -0.5}}, "shares_within_0.3_eV_of_the_valence_band_top_percent": {"O 2p": 91, "Fe 3d": 6, "B 2p": 1, "the rest": 2}, "shares_within_0.3_eV_of_the_conduction_band_bottom_percent": {"Fe 3d": 92, "O 2p": 6, "B 2p": 1, "the rest": 1}, "shares_of_the_highest_filled_state_percent": {"O 2p": 92, "Fe 3d": 6, "the rest": 2}, "shares_of_the_lowest_empty_state_percent": {"Fe 3d": 94, "O 2p": 4, "B 2p": 1, "the rest": 1}}, "structure": {"cell": {"a": 4.551, "c": 14.162}, "sites": [["Fe", "3a", 0, 0, 0], ["Al", "3b", 0, 0, 0.5], ["B", "6c", 0, 0, 0.2462], ["O", "18f", 0.0141, 0.3093, 0.2468]], "relaxed_in": "r²SCAN+U (U = 2.5 eV on Fe)", "starting_structure": "a calculated one from the Alexandria database"}, "ground_state": {"method": "r²SCAN+U", "program": "our DFT code", "energy_above_hull_meV_per_atom": 5, "magnetic_order": "antiferromagnetic"}, "run_times": {"this_property": ["Our DFT code, r²SCAN+U single point with density of states (20 atoms, 120 k-points, 1,056-point k-mesh for the density of states, spin-polarised): 57 s on 16 vCPUs (AMD EPYC)."]}}